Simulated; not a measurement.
{"subject": "AlAs with Si on 6.25% of the Al sites (1.4×10²¹ cm⁻³)", "series": ["Dopants on 6.25% of the Al sites of AlAs (1.4×10²¹ cm⁻³)", "Si on Al in AlAs"], "host": {"name": "AlAs", "space_group": "F-43m", "conventional_vectors_ang": {"a": [5.679, 0.0, 0.0], "b": [0.0, 0.0, 5.679], "c": [0.0, -5.679, 0.0]}, "about": "Its lattice was relaxed beforehand in our DFT code, with r²SCAN.", "conduction_edge_at": "X", "valence_edge_at": "Γ"}, "cell": {"about": "One neutral dopant in a periodic cell with the undoped lattice, so the dopants form an ordered array, all of them substitutional, with no pairs, clusters or compensating defects. It doesn't show whether so much can be dissolved, or how much of it would be active in a real sample. In particular, one neutral dopant can't form a negative DX centre by taking another's electron.", "formula": "Al15As16Si", "nearest_dopants_apart_ang": 9.8, "vectors_ang": [[-5.679, 5.679, 5.679], [5.679, -5.679, 5.679], [5.679, 5.679, -5.679]]}, "structure": {"method": "r²SCAN in VASP 6.6.1 (our patched build), on a k-mesh of 3×3×3, through Γ, with our own optimiser. PBEsol first relaxed 6 starts with no symmetry in a cell of 64 atoms: the dopant on its site, with its neighbours moved out or in, with a bond broken in either of two ways, and shaken. r²SCAN then relaxed the lowest few there, each with the symmetry that it nearly had, and the best once more with no symmetry and a bond stretched. The lowest, and up to three others that might be lower at this concentration, were then relaxed in this cell. A form with less symmetry is taken only if it's lower by about 0.03 eV. In r²SCAN, a dopant whose valence differs from the replaced atom's began with a moment, and unless one is given lost it, or was lower without it. A hybrid's own relaxation, which wasn't run, might trap a carrier that this leaves free.", "site": "Al site, beside 4 As", "point_group": "-43m", "keeps_the_site's_symmetry": true, "dopant's_move_ang": 0.0, "bonds_ang": ["As 2.418", "As 2.418", "As 2.418", "As 2.418"], "the_replaced_atom's_bonds_ang": ["As 2.459", "As 2.459", "As 2.459", "As 2.459"], "atoms_near_the_dopant_ang": ["Si 0.000 0.000 0.000", "As 1.396 -1.396 -1.396", "As -1.396 -1.396 1.396", "As -1.396 1.396 -1.396", "As 1.396 1.396 1.396", "Al 0.024 -2.836 2.836", "Al 0.024 2.836 -2.836", "Al -2.836 0.024 2.836", "Al 2.836 2.836 -0.024", "Al 2.836 -0.024 2.836", "Al -2.836 2.836 0.024", "Al -0.024 2.836 2.836", "Al -0.024 -2.836 -2.836", "Al 2.836 0.024 -2.836", "Al 2.836 -2.836 0.024", "Al -2.836 -0.024 -2.836", "Al -2.836 -2.836 -0.024"]}, "lattice_strain": {"method": "r²SCAN in VASP 6.6.1 (our patched build): the doped cell's stress, less the undoped cell's and corrected for the plane waves' cutoff and the forces left on its atoms, over the host's stiffness. This is the strain that would free the cell, to first order, averaged over the dopant's orientations. It includes the free carriers' own effect. The bands below are at the undoped lattice, and the gap's further change is the undoped host's under this strain, in r²SCAN.", "known_error": "Against measured lattices, for 17 dopants in Si, Ge, diamond, GaAs, GaSb and two oxides, the median error in the strain over the dopants' density was 0.25 Å³, or 9%, with every sign right, which passed our check. In those oxides, Nb's in SrTiO₃ was 1% too large, and Sn's in In₂O₃ 37% too small. It has no layered host.", "mean_linear_strain_percent": -0.208, "linear_strain_over_the_dopants'_density_ang3": -1.52, "gap's_further_change_eV": -0.009}, "bands": {"method": "Each method is a self-consistent run in VASP 6.6.1 (our patched build) on the structure above, with a Gaussian smearing of 0.08 eV and no spin–orbit coupling. Our own script unfolds its orbitals by projecting them on the host's Bloch states. A doped cell's band edge is where most of the weight of the host's edge state has gone, so the dopant's own states may lie in the gap beyond it. Where the dopant splits degenerate states, an edge or valley is the mean of those that fold onto one k-point of the cell. Changes are from the same cell with no dopant, and an edge's own shift is against the mean potential at the cores of the host's atoms beyond the dopant's neighbours. A share on an atom is that of the weight within all the atoms' spheres. Carriers count as free where over half of their orbital (or 35%, if that gives a whole number of them) lies on the host's few states nearest the edge, or nearly all on its nearest dozen, and the edge itself holds some. Two filled orbitals that share one such state evenly count as one. The plane waves reach 330 eV, with the PAW files Al_GW, As_GW and Si_GW. The undoped host's Fermi surface for that many carriers comes from fine k-meshes of its primitive cell, in the same method, at 0 K, and gives the rigid bands' values. The unfolded band's shift and slope at 2 pairs of k-points then give the values with the dopant, and those with the same carriers in a uniform background in its place. Those points lie away from the array's Bragg planes, on HSE06's surface for the nearest of 0.5, 1, 2 or 3 carriers in the cell. An ordered array also slows an orbital just by mixing in the host's states that it folds nearby, as a random alloy wouldn't. So the slope is divided by that which the same mixture of up to 14 of the nearest would have in the rigid bands. The Fermi level and the edges keep the array's repulsion between those states, except among nearly level ones, whose mean is taken. The optical mass is ne²/ε₀ωp², with ωp unscreened, so a measured plasma edge lies lower by about √ε∞. It has no enhancement by phonons. None of these functionals has the carriers' dynamical screening, which narrows a real doped crystal's gap, and only the hybrid has part of their exchange.", "known_error": "The masses missed our check against measured plasma energies: for 10 pairs of host and dopant, HSE06's median error was 32%, and the meta-GGAs' 19 to 34%. In HSE06, Mo in In₂O₃ got no mass, and counts as a miss. P in Ge was within 1%, Sn in In₂O₃ about 10% too light, C in GaAs 45% too heavy, and Nb in SrTiO₃ 65% too light. Two labs' masses for Al in ZnO themselves differ by a factor of 1.8. The rise of the absorption edge, or of the Fermi level over the valence edge, missed our check: for 10 donors in oxides and GaN, HSE06's was always above the measured one, by a median of 0.24 eV, or 82%, and the meta-GGAs' by 0.23 to 0.29 eV. It had the right order in 39 of the 41 pairs of one lab's samples that differ by over 0.05 eV. The gap's narrowing by carriers missed our check: for Si in β-Ga₂O₃ and Zn in GaAs, HSE06 gave only about 12% of that inferred from measurements, and the meta-GGAs about 5%. In our tests on F in ZnO and Al in Si, a cutoff of 620 eV with finer grids moved the meta-GGAs' change of gap, Fermi level and mass by at most 1%. For Al in 54 atoms of Si, a finer k-mesh moved HSE06's by 3%, 1% and under 1%. The array's shape matters. For 147 dopants in two shapes of cell, scaled to one concentration, r²SCAN's change of gap differed by a median of 0.012 eV (28% of it), and for one in ten by over 0.04 eV, or more than its own size. Between two shapes of cell, for 120 donors and acceptors in r²SCAN, the dopant's effect on the Fermi level differed by a median of 0.006 eV (2% of its depth), and for one in ten by over 0.04 eV (9%). Its effect on the mass differed by under 4% of the mass for nine in ten.", "HSE06, a screened hybrid": {"k_mesh": "2×2×2, shifted off Γ", "spin": "It was run without spin.", "outcome": "Each dopant gives 1 free electron to the host's conduction band, or 1.4×10²¹ cm⁻³.", "undoped_gap_eV": 2.085, "gap_change_eV": -0.066, "conduction_edge": {"shift_eV": -0.127, "weight_kept_percent": 98, "on_the_dopant_percent": 6.8}, "valence_edge": {"shift_eV": -0.061, "weight_kept_percent": 98, "on_the_dopant_percent": 0.8}, "free_electrons": {"with_the_dopant": {"fermi_level_above_the_conduction_edge_eV": 0.431, "fermi_level_above_the_valence_edge_eV": 2.449, "optical_mass_in_electron_masses": 0.465, "unscreened_plasma_energy_eV": 2.01}, "undoped_in_a_uniform_background": {"gap_change_eV": -0.069, "fermi_level_above_the_conduction_edge_eV": 0.514, "optical_mass_in_electron_masses": 0.416, "unscreened_plasma_energy_eV": 2.13}, "undoped_with_rigid_bands": {"fermi_level_above_the_conduction_edge_eV": 0.499, "optical_mass_in_electron_masses": 0.426, "unscreened_plasma_energy_eV": 2.1, "states_at_the_fermi_level_per_eV_cm3": 5e+21}}, "band_at_the_fermi_surface": {"slope_over_the_undoped_band's": 0.92, "at_each_pair_of_k_points": [0.88, 0.94], "with_only_the_seven_nearest_put_down_to_the_array": 0.87, "with_the_array's_own_slowing": 0.79, "weight_kept_percent": 82, "on_the_dopant_percent": 14.0, "mostly_in_its_shell": "s", "on_the_replaced_atom_when_undoped_percent": 4.0}, "notes": ["The dopant's effect on the Fermi level's depth is uncertain, as another method's note shows."]}, "r²SCAN, a meta-GGA": {"k_mesh": "6×6×6, shifted off Γ", "spin": "It was started with a moment, and lost it.", "outcome": "Each dopant gives 1 free electron to the host's conduction band, or 1.4×10²¹ cm⁻³.", "undoped_gap_eV": 1.807, "gap_change_eV": -0.034, "conduction_edge": {"shift_eV": -0.092, "weight_kept_percent": 98, "on_the_dopant_percent": 7.3}, "valence_edge": {"shift_eV": -0.058, "weight_kept_percent": 99, "on_the_dopant_percent": 0.7}, "free_electrons": {"with_the_dopant": {"fermi_level_above_the_conduction_edge_eV": 0.403, "fermi_level_above_the_valence_edge_eV": 2.176, "optical_mass_in_electron_masses": 0.5, "unscreened_plasma_energy_eV": 1.94}, "undoped_in_a_uniform_background": {"gap_change_eV": -0.02, "fermi_level_above_the_conduction_edge_eV": 0.49, "optical_mass_in_electron_masses": 0.436, "unscreened_plasma_energy_eV": 2.08}, "undoped_with_rigid_bands": {"fermi_level_above_the_conduction_edge_eV": 0.485, "optical_mass_in_electron_masses": 0.439, "unscreened_plasma_energy_eV": 2.07, "states_at_the_fermi_level_per_eV_cm3": 5.2e+21}, "rigid_bands'_change_with_spin_orbit_coupling": {"fermi_level's_depth_eV": 0.0, "optical_mass_percent": 0}}, "band_at_the_fermi_surface": {"slope_over_the_undoped_band's": 0.88, "at_each_pair_of_k_points": [0.83, 0.92], "with_only_the_seven_nearest_put_down_to_the_array": 0.81, "with_the_array's_own_slowing": 0.72, "weight_kept_percent": 76, "on_the_dopant_percent": 15.0, "mostly_in_its_shell": "s", "on_the_replaced_atom_when_undoped_percent": 4.0}, "notes": ["The dopant's effect on the Fermi level's depth is uncertain. Against the uniform background it's -0.09 eV by the sampled k-points, but -0.14 eV by the two cells' own k-meshes, of a depth of 0.40 eV."]}, "TASK, a meta-GGA made for band gaps": {"k_mesh": "6×6×6, shifted off Γ", "spin": "It was started with a moment, and lost it.", "outcome": "Each dopant gives 1 free electron to the host's conduction band, or 1.4×10²¹ cm⁻³.", "undoped_gap_eV": 2.451, "gap_change_eV": -0.103, "conduction_edge": {"shift_eV": -0.157, "weight_kept_percent": 98, "on_the_dopant_percent": 8.2}, "valence_edge": {"shift_eV": -0.054, "weight_kept_percent": 99, "on_the_dopant_percent": 0.7}, "free_electrons": {"with_the_dopant": {"fermi_level_above_the_conduction_edge_eV": 0.428, "fermi_level_above_the_valence_edge_eV": 2.776, "optical_mass_in_electron_masses": 0.481, "unscreened_plasma_energy_eV": 1.98}, "undoped_in_a_uniform_background": {"gap_change_eV": -0.101, "fermi_level_above_the_conduction_edge_eV": 0.542, "optical_mass_in_electron_masses": 0.407, "unscreened_plasma_energy_eV": 2.15}, "undoped_with_rigid_bands": {"fermi_level_above_the_conduction_edge_eV": 0.521, "optical_mass_in_electron_masses": 0.42, "unscreened_plasma_energy_eV": 2.12, "states_at_the_fermi_level_per_eV_cm3": 4.7e+21}}, "band_at_the_fermi_surface": {"slope_over_the_undoped_band's": 0.87, "at_each_pair_of_k_points": [0.84, 0.89], "with_only_the_seven_nearest_put_down_to_the_array": 0.77, "with_the_array's_own_slowing": 0.65, "weight_kept_percent": 70, "on_the_dopant_percent": 18.0, "mostly_in_its_shell": "s", "on_the_replaced_atom_when_undoped_percent": 3.8}, "notes": ["The dopant's effect on the Fermi level's depth is uncertain. Against the uniform background it's -0.11 eV by the sampled k-points, but -0.16 eV by the two cells' own k-meshes, of a depth of 0.43 eV."]}, "LAK, a meta-GGA made for gaps and bonding": {"k_mesh": "6×6×6, shifted off Γ", "spin": "It was started with a moment, and lost it.", "outcome": "Each dopant gives 1 free electron to the host's conduction band, or 1.4×10²¹ cm⁻³.", "undoped_gap_eV": 2.167, "gap_change_eV": -0.036, "conduction_edge": {"shift_eV": -0.095, "weight_kept_percent": 98, "on_the_dopant_percent": 7.9}, "valence_edge": {"shift_eV": -0.059, "weight_kept_percent": 98, "on_the_dopant_percent": 0.8}, "free_electrons": {"with_the_dopant": {"fermi_level_above_the_conduction_edge_eV": 0.353, "fermi_level_above_the_valence_edge_eV": 2.483, "optical_mass_in_electron_masses": 0.534, "unscreened_plasma_energy_eV": 1.88}, "undoped_in_a_uniform_background": {"gap_change_eV": -0.01, "fermi_level_above_the_conduction_edge_eV": 0.446, "optical_mass_in_electron_masses": 0.46, "unscreened_plasma_energy_eV": 2.02}, "undoped_with_rigid_bands": {"fermi_level_above_the_conduction_edge_eV": 0.445, "optical_mass_in_electron_masses": 0.46, "unscreened_plasma_energy_eV": 2.02, "states_at_the_fermi_level_per_eV_cm3": 5.6e+21}}, "band_at_the_fermi_surface": {"slope_over_the_undoped_band's": 0.86, "at_each_pair_of_k_points": [0.79, 0.91], "with_only_the_seven_nearest_put_down_to_the_array": 0.8, "with_the_array's_own_slowing": 0.7, "weight_kept_percent": 76, "on_the_dopant_percent": 15.0, "mostly_in_its_shell": "s", "on_the_replaced_atom_when_undoped_percent": 4.0}, "notes": ["The dopant's effect on the Fermi level's depth is uncertain. Against the uniform background it's -0.09 eV by the sampled k-points, but -0.15 eV by the two cells' own k-meshes, of a depth of 0.35 eV."]}, "agreement": "The methods agree on the number of free carriers. At the undoped lattice the gap narrows in HSE06, r²SCAN, TASK and LAK. Against the rigid bands', the optical mass rises in HSE06, r²SCAN, TASK and LAK."}, "run_times": ["PBEsol relaxation of a doped cell in VASP, 6 runs (64 atoms): 185 to 432 s each on 8 vCPUs (AMD EPYC, Intel Xeon).", "r²SCAN relaxation of a doped cell in VASP (64 atoms): 484 s on 16 vCPUs (AMD EPYC).", "r²SCAN relaxation of a doped cell in VASP (64 atoms): 1,001 s on 32 vCPUs (AMD EPYC).", "r²SCAN relaxation of a doped cell in VASP, 2 runs (32 atoms): 207 to 224 s each on 8 vCPUs (AMD EPYC, Intel Xeon).", "r²SCAN bands of the doped cell in VASP (32 atoms): 296 s on 8 vCPUs (AMD EPYC).", "r²SCAN stress of the doped cell in VASP (32 atoms): 590 s on 16 vCPUs (Intel Xeon).", "r²SCAN stress of the undoped cell in VASP (32 atoms): 411 s on 8 vCPUs (AMD EPYC).", "r²SCAN bands of the doped cell in VASP (32 atoms): 418 s on 16 vCPUs (Intel Xeon).", "r²SCAN bands of the undoped cell in VASP (32 atoms): 447 s on 8 vCPUs (Intel Xeon).", "r²SCAN bands of the undoped cell with carriers in a uniform background in VASP (32 atoms): 426 s on 8 vCPUs (Intel Xeon).", "TASK bands of the doped cell in VASP (32 atoms): 428 s on 16 vCPUs (Intel Xeon).", "TASK bands of the undoped cell in VASP (32 atoms): 368 s on 8 vCPUs (AMD EPYC).", "TASK bands of the undoped cell with carriers in a uniform background in VASP (32 atoms): 376 s on 8 vCPUs (AMD EPYC).", "LAK bands of the doped cell in VASP (32 atoms): 538 s on 16 vCPUs (Intel Xeon).", "LAK bands of the undoped cell in VASP (32 atoms): 404 s on 8 vCPUs (AMD EPYC).", "LAK bands of the undoped cell with carriers in a uniform background in VASP (32 atoms): 463 s on 8 vCPUs (Intel Xeon).", "HSE06 bands of the doped cell in VASP (32 atoms): 361 s on 16 vCPUs (Intel Xeon).", "HSE06 bands of the undoped cell in VASP (32 atoms): 469 s on 16 vCPUs (Intel Xeon).", "HSE06 bands of the undoped cell with carriers in a uniform background in VASP (32 atoms): 310 s on 16 vCPUs (Intel Xeon)."]}